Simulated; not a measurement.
{"formula": "Cs2MgCl4", "space_group": "Pnma", "property": "surface energy and band edges", "of": {"face": "(0 0 1)", "termination": "Cs, with 2 Cl at 0.28 Å beneath it as cut"}, "method": {"name": "r²SCAN+rVV10 on a slab, with HSE06 for the band edges that are marked so", "program": "dft", "known_error": "In our tests on ten faces, ionisation energies were on average 0.4 eV off in HSE06 and 0.8 in r²SCAN, and up to 1.1 and 1.7 too low (MgO), and seven faces' affinities 0.3 and 0.4 eV off on average, and up to 0.9 and 1.2; the surface energy is untested."}, "notes": ["The band edges are the crystal's own, and leave out the face's states in the gap.", "The cut breaks 16.7 Cs–Cl (3.43 to 4.20 Å) bonds per nm², for the two new faces together.", "The slab is bare and stoichiometric. A learned potential (PET-OMat) chose its cut and starting positions, from which r²SCAN+rVV10 relaxed it, with its middle held. A reconstruction may have been missed.", "The remaining notes are on the crystal's structure and ground state.", "A real form can lie above another if it is made at high pressure or temperature. DFT can also misrank two forms, as r²SCAN puts rutile above anatase, and hcp Co above bcc.", "The gap of a halide in r²SCAN+rVV10 is typically 25 to 35% too narrow, by our tests."], "caution": "The crystal's structure or ground state is in some doubt; see the notes after the results.", "structure": {"cell": {"a": 9.783, "b": 7.346, "c": 12.96}, "sites": [["Cs", "4c", 0.0234, 0.25, 0.1749], ["Cs", "4c", 0.3628, 0.25, 0.9046], ["Mg", "4c", 0.2673, 0.25, 0.5776], ["Cl", "4c", 0.0032, 0.25, 0.9015], ["Cl", "4c", 0.1881, 0.25, 0.4087], ["Cl", "8d", 0.1722, -0.0049, 0.6534]], "relaxed_in": "r²SCAN+rVV10", "starting_structure": "a measured one from the Crystallography Open Database", "slab": {"atoms": 56, "thickness_A": 25.9, "surface_cell": {"a": 7.35, "b": 9.78, "gamma": 90.0}}}, "values": {"surface_energy_J_per_m2": 0.18, "ionisation_energy_eV": 6.76, "electron_affinity_eV": 0.98, "ionisation_energy_hse06_eV": 7.33, "electron_affinity_hse06_eV": 0.82, "gap_at_face_eV": 5.56, "filled_surface_states_above_valence_top_eV": 0.22, "tensile_surface_stress_averaged_over_directions_N_per_m": 0.1, "outer_atoms_move_out_from_slab_middle_A": {"Cs": 0.0}}, "ground_state": {"method": "r²SCAN+rVV10", "program": "dft", "energy_above_hull_meV_per_atom": 30, "magnetic_order": "none"}, "notes_on_the_results": {"notes": ["The remaining notes are on the crystal's structure and ground state.", "Another structure of this formula, one built by analogy with a form of Cs₂CaCl₄, in space group I4/mmm, lies 28 meV per atom below the crystal."]}, "run_times": {"this_property": ["The learned potential PET-OMat, first guess at the structure, which DFT may not use (28 atoms): 15 s on 4 vCPUs (AMD EPYC).", "The learned potential PET-OMat, screening and relaxations of candidate slabs, 3 runs (at most 128 atoms): from 1.9 min (1 face) to 11 min (13 faces) on 16 vCPUs, summing to 17 min.", "r²SCAN+rVV10 relaxation in a fixed cell, 10 runs (cell with vacuum): from 27 s (56 atoms, 6 k-points, 5 steps) to 1.7 min (84 atoms, 6 k-points, 6 steps) on 16 vCPUs (AMD EPYC), summing to 8.1 min.", "r²SCAN+rVV10 single point, 15 runs: from 9 s (28 atoms, 24 k-points) to 54 s (84 atoms, 6 k-points, cell with vacuum) on 16 vCPUs, summing to 7.2 min.", "r²SCAN+rVV10 single point, 3 runs (28 atoms): from 21 s (18 k-points) to 36 s (4 k-points, cell with vacuum) on 4 vCPUs (AMD EPYC), summing to 80 s.", "r²SCAN+rVV10 single point with band energies, 5 runs (bands at 14 k-points, cell with vacuum): from 83 s (56 atoms, 9 k-points) to 3.0 min (84 atoms, 6 k-points) on 16 vCPUs, summing to 9.4 min.", "r²SCAN+rVV10 single point with band energies, 2 runs (28 atoms, bands at 1 k-point): 14 s (8 k-points) and 19 s (12 k-points) on 4 vCPUs (AMD EPYC).", "HSE06 single point with band energies (28 atoms, 8 k-points, bands at 2 k-points): 33 s on 32 vCPUs (AMD EPYC).", "HSE06 single point, 5 runs (cell with vacuum): from 42 s (28 atoms, 4 k-points) to 98 s (56 atoms, 2 k-points) on 16 vCPUs, summing to 5.9 min.", "Together these used 13 vCPU-hours.", "These runs were for 5 cuts of its faces together."]}}